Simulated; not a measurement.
{"formula": "Ta4CuGaC2", "space_group": "P-6m2", "property": "electric field gradients and quadrupole couplings", "method": {"name": "r²SCAN", "program": "dft", "known_error": "In our tests on 74 crystals, 83 quadrupole couplings of various elements lay typically 10% from the measured ones, and within 25% four times in five, though small ones can be far off."}, "notes": ["The gradients are for atoms at rest. Vzz is the tensor's principal value of largest size. A coupling is the size of eQVzz/h, for the isotope's tabulated quadrupole moment Q (Stone, IAEA, INDC(NDS)-0833, 2021). A site's number counts its element's sites in the structure's order.", "Spin–orbit coupling is left out, which can move the gradients at and beside Ta. In our tests it moved some heavy elements' by next to nothing, and Bi's in Bi₂Se₃ by over half."], "caution": "Some of these results are doubtful; see the notes after them.", "values": {"sites": {"Ta1": {"Vzz_1e21_V_per_m2": 7.14, "asymmetry": 0.0, "isotope": "181Ta", "quadrupole_coupling_size_MHz": 547, "highest_NQR_line_MHz": 117}, "Ta2": {"Vzz_1e21_V_per_m2": 11.0, "asymmetry": 0.0, "isotope": "181Ta", "quadrupole_coupling_size_MHz": 843, "highest_NQR_line_MHz": 181}, "Cu": {"Vzz_1e21_V_per_m2": -7.74, "asymmetry": 0.0, "Vzz_axis": "along c", "isotope": "63Cu", "quadrupole_coupling_size_MHz": 41.2, "highest_NQR_line_MHz": 20.6}, "Ga": {"Vzz_1e21_V_per_m2": -13.7, "asymmetry": 0.0, "isotope": "69Ga", "quadrupole_coupling_size_MHz": 56.7, "highest_NQR_line_MHz": 28.4}, "C": {"Vzz_1e21_V_per_m2": 0.07, "asymmetry": 0.0}}}, "structure": {"cell": {"a": 3.112, "c": 13.302}, "sites": [["Ta", "2g", 0, 0, 0.3375], ["Ta", "2h", "1/3", "2/3", 0.1538], ["Cu", "1a", 0, 0, 0], ["Ga", "1d", "1/3", "2/3", 0.5], ["C", "2i", "2/3", "1/3", 0.2441]], "relaxed_in": "r²SCAN", "starting_structure": "a calculated one from the Open Quantum Materials Database"}, "ground_state": {"method": "r²SCAN", "program": "dft", "energy_above_hull_meV_per_atom": 114, "magnetic_order": "none"}, "notes_on_the_results": {"notes": ["By Löwdin's projections, Cu's d orbitals hold 9.62 electrons, and dxy + dx²−y² − (dxz + dyz)/2 − dz² is +0.04, with z along the axis of Vzz. These counts move charge from anions to cations, so they compare only between sites with like neighbours, and to about 0.03 electron. A positive imbalance makes Vzz more positive, but uneven p orbitals, which aren't counted, often outweigh it.", "At Ta1, Ta2, Ga and C, a coarser mesh of k-points may change the gradient by up to a quarter, or by 0.04 × 10²¹ V/m² where it is small."]}, "run_times": {"this_property": ["r²SCAN single point with electric field gradients (8 atoms, 4,732 k-points): 28 s on 16 vCPUs (Intel Xeon).", "r²SCAN single point with electric field gradients (8 atoms, 2,000 k-points): 34 s on 4 vCPUs (Intel Xeon).", "r²SCAN single point (8 atoms, 1,024 k-points): 22 s on 4 vCPUs (AMD EPYC).", "Together these used 11 vCPU-minutes."]}}